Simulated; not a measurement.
{"formula": "Tl2Pt3SnS6", "space_group": "P-3m1", "property": "orbital make-up of the electronic states", "method": {"name": "r²SCAN, with Löwdin's projections of the states", "program": "our DFT code", "known_error": "In our tests on 61 crystals, our DFT code and VASP agreed within 0.05 eV on a centre and 1 point on a share nine times in ten, but another choice of orbitals often changes a share by 10 to 60% of itself, and typically moves a centre by 0.1 eV, or by 0.3 for an early metal's d and 0.7 for a metal's p."}, "notes": ["Our DFT code projects the states on free atoms' orbitals, made orthogonal by Löwdin's method, and our own script averages over energy, so counts and shares are approximate.", "A shell's centre is the mean energy of the middle 80% of its filled states, over all its element's atoms, and its marks are the means around their 10% and 90% points. Its count includes its share of the bonds, so a formally empty shell has one too.", "Energies are from the valence-band top, and states are counted down to −12 eV, or −17 for Tl 6s, Tl 6p, Sn 5s, Sn 5p and S 3p. A shell may have gaps between its marks, so its centre is a mean and needn't be a level. Weight in a distant band can pull a mark far out, and the centre too.", "The shares of the highest filled and the lowest empty state are means over any states that are degenerate with them. Those within 0.3 eV can differ, since a flatter band nearby can outweigh that state.", "The rest of the states lies in shells that aren't named, such as most elements' outer s, or in no orbital, as between the atoms. Most metals' empty p shells aren't projected on, so their neighbours' counts and shares take in part of that weight.", "These states are calculated without spin–orbit coupling, which would split Pt 5d, Sn 5p and Tl 6p.", "The remaining notes are on the crystal's structure and ground state.", "The gap in r²SCAN is typically 20 to 30% too narrow, by our tests."], "structure": {"cell": {"a": 7.273, "c": 6.17}, "sites": [["Tl", "2d", "1/3", "2/3", 0.3702], ["Pt", "3e", 0.5, 0, 0], ["Sn", "1a", 0, 0, 0], ["S", "6i", 0.1803, 0.8197, 0.8029]], "relaxed_in": "r²SCAN", "starting_structure": "a calculated one, made by putting other elements into a structure from the Materials Project or the Crystallography Open Database and relaxing it with the learned potential PET-OMat"}, "values": {"filled_shells": {"Tl 6s": {"electrons_per_atom": 1.9, "centre_eV": -4.48, "lower_mark_eV": -6.2, "upper_mark_eV": -0.6}, "Tl 6p": {"electrons_per_atom": 1.0, "centre_eV": null, "lower_mark_eV": null, "upper_mark_eV": -0.9}, "Pt 5d": {"electrons_per_atom": 8.6, "centre_eV": -2.75, "lower_mark_eV": -5.3, "upper_mark_eV": -0.8}, "Sn 5s": {"electrons_per_atom": 1.3, "centre_eV": -7.32, "lower_mark_eV": -14.0, "upper_mark_eV": -2.9}, "Sn 5p": {"electrons_per_atom": 1.9, "centre_eV": null, "lower_mark_eV": null, "upper_mark_eV": -1.2}, "S 3p": {"electrons_per_atom": 4.5, "centre_eV": -3.16, "lower_mark_eV": -6.0, "upper_mark_eV": -0.6}}, "shares_within_0.3_eV_of_the_valence_band_top_percent": {"S 3p": 48, "Pt 5d": 30, "Tl 6s": 15, "Tl 6p": 2, "Sn 5p": 1, "the rest": 4}, "shares_within_0.3_eV_of_the_conduction_band_bottom_percent": {"Pt 5d": 33, "Tl 6p": 28, "S 3p": 19, "Sn 5p": 3, "the rest": 17}, "shares_of_the_highest_filled_state_percent": {"S 3p": 48, "Pt 5d": 32, "Tl 6s": 14, "Sn 5p": 2, "Tl 6p": 1, "the rest": 4}, "shares_of_the_lowest_empty_state_percent": {"Pt 5d": 34, "Tl 6p": 29, "S 3p": 14, "Sn 5p": 3, "the rest": 18}}, "ground_state": {"method": "r²SCAN", "program": "our DFT code", "energy_above_hull_meV_per_atom": 0, "magnetic_order": "none"}, "notes_on_the_results": {"notes": ["Part of Tl 6p lies far down, among the s bands, which pull its lower mark down to −12.2 eV, and can pull its centre too, which comes out at −3.71 eV, so neither is given as a value.", "Part of Sn 5p lies far down, among the s bands, which pull its lower mark down to −13.5 eV, and can pull its centre too, which comes out at −6.21 eV, so neither is given as a value."]}, "run_times": {"this_property": ["Our DFT code, r²SCAN single point with density of states (12 atoms, 4×4×4 k-mesh, 9×9×9 k-mesh for the density of states): 17 s on 16 vCPUs (Intel Xeon)."]}}